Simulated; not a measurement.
{"film": "amorphous Al₂O₃", "guest": "Ag", "charge": "+1", "method": "Plane-wave PAW DFT in our DFT code, at Γ, in fixed periodic cells with one added atom of the guest. Many starts were proposed by a learned potential, and r²SCAN found every structure here, with a cutoff of 330 eV, coarse grids and a held total spin. Energies are single points at those structures, with a free spin and the program's search for lower electronic states, in r²SCAN, r²SCAN+rVV10 and PBEsol at 570 eV, and in HSE06 and DD-PBE0 at 510 eV. (The cutoffs are smooth, and the program's warnings quote their upper ends, 10% higher.) Another method may prefer another site, spin or path than r²SCAN's. DD-PBE0 is PBE0 with 1/ε∞ of exact exchange, here 0.36. A full shell with a wide gap was tested for a magnetic state only in r²SCAN. There is no spin–orbit coupling, and no thermal or zero-point term. A cell's highest filled and lowest empty Kohn–Sham levels are given where they lie at the guest, shifted for its images, which can put them outside the gap.", "cells": "The film is modelled by 6 periodic cells, with no surface, which were chosen from 8 for a low energy and a wide gap. First the learned potential PET-MAD-S 1.6 quenched them from the melt at a median rate of about 60 K/ps, with springs to keep hot anions from pairing. r²SCAN, in an earlier build of our DFT code, then aged each by keeping whichever of over 100 local disturbances lowered it, and r²SCAN+rVV10 relaxed it to zero stress. This record uses 4 of them.", "check_against_measurements": "This film and charge haven't been checked. In the method's main check, which it missed, singly charged ions' barriers in SiO₂ and As₂Se₃ were about a quarter too low. Six looser comparisons were from 56% too low to 31% too high, and four disputed or doubtful measurements were missed by factors of 2 to 9.", "known_errors": "Cells' barriers scatter by a median 21% of their mean. A missed chain leaves a barrier too high, and a missed site too low. Searched twice as hard from another seed, 11 barriers under 2.8 eV moved by a mean of 7% (37% at worst). Higher ones are usually too high: 11 moved by a mean of 12% (39% at worst), mostly downwards. The RPA, at r²SCAN's structures, differed from 113 full shells' barriers by a mean of 4%, and VASP's r²SCAN from 14 barriers by 1%. In cells four times as large, 9 barriers at charge +1 moved by a mean of 1.4%, and 3 other saddles weren't found again. Real films have rarer and deeper traps, and other defects, than a few small cells do.", "film_alone": {"atoms_in_a_cell": {"Al": 44, "O": 66}, "density_g_per_cm3": 3.18, "r²SCAN_permittivity_at_Γ_as_a_median_of_three_cells": {"static": 7.99, "optical": 2.79}, "gap_at_Γ_eV": {"r²SCAN": 4.46, "r²SCAN+rVV10": 4.38, "PBEsol": 3.7, "HSE06": 5.53, "DD-PBE0": 7.41}}, "definitions": "A cell's barrier is the highest top on the lowest chain of hops found that takes the guest from its lowest site to a site at least 10 Å away, and counts from the lowest site. The search, in r²SCAN, pulled the guest from the low sites in many directions, ran elastic bands between some of them, converged the saddles that mattered, and relaxed to both sides of each. The other methods were run only at the first site and r²SCAN's one or two highest tops, so they can miss their own highest. It's that atom's own barrier, with no field and no other defect. The charge is the whole cell's, and the barrier has no correction for its images. The film's strain energy is that of its atoms as they stand, with the guest taken away, over the untouched film. Its lasting change compares the last site with the first, each emptied and relaxed. Two of the film's atoms count as bonded up to 0.33 Å over their covalent radii's sum, unless both are Si, Ge, B or P and they share two or more N, O or C neighbours. A bond is listed as broken or made only if their distance also changes by over 0.5 Å, and a metal's contacts with metals, Si or Ge aren't listed.", "this_charge's_mean_energy_over_the_stablest_at_mid-gap_eV": {"r²SCAN": 0.0, "HSE06": 0.0}, "methods_spread_percent_of_r²SCAN's": 12, "methods_agree_on_the_cells'_order": false, "by_cell": {"cell 1": {"search": "4 paths that a learned potential proposed, 318 pulls and 12 bands met 40 sites and 30 converged saddles, in 8,661 force calls, of which the last 4,854 gained little or nothing.", "r²SCAN": {"lowest_site": {"film's_bonds_changed": "none", "neighbours_Å": "O 2.33, O 2.34, O 2.36, O 2.58", "guest's_Bader_charge_e": 0.64, "cell's_moment_μB": 0, "film's_strain_energy_eV": 0.43, "atoms_within_3.6_Å_of_the_guest_xyz": "O 1.35 -1.83 0.52; O -2.05 -0.55 0.99; O 1.25 2.00 0.15; O 0.16 1.13 -2.32; Al -2.86 0.29 -0.40; O 2.79 0.14 -0.95; O -2.17 -0.13 -1.99; Al 0.71 2.56 -1.42; Al 2.46 -1.66 -1.11; Al 2.95 1.36 0.33; Al 0.19 -3.17 0.87; O 1.63 -1.05 -2.69; O -0.68 2.94 1.67; O -0.90 3.21 -1.01; O -0.42 0.30 3.48; Al -1.44 1.14 -3.01; Al -2.00 -0.43 2.88; O 2.98 0.39 1.92; Al 2.74 -1.38 1.85"}, "highest_top": {"distance_from_the_lowest_site_Å": 6.9, "film's_bonds_changed_since_then": {"broken": {"Al–O": 4}, "made": {"Al–O": 4}}, "neighbours_Å": "O 2.06, O 2.11, O 2.37, Al 2.46, O 2.56", "guest's_Bader_charge_e": 0.54, "cell's_moment_μB": 0, "highest_filled_level": {"over_the_film's_valence_edge_eV": 0.34, "share_on_the_guest": 0.37}, "film's_strain_energy_eV": 3.27}, "hops": [{"top_eV": 1.99, "neighbours_at_the_top_Å": "O 2.13, O 2.18, O 2.20, O 2.26", "next_site_eV": 0.71, "neighbours_there_Å": "O 2.25, O 2.37, O 2.42, O 2.46, O 2.56, Al 2.77", "guest_moves_Å": 5.3, "film's_largest_move_Å": 0.1, "lesser_sites_passed": 1}, {"top_eV": 1.52, "neighbours_at_the_top_Å": "O 2.29, O 2.35, O 2.42, O 2.44, Al 2.46, Al 2.65", "next_site_eV": 1.02, "neighbours_there_Å": "O 2.29, O 2.44, O 2.54, O 2.56, Al 2.59, O 2.59, O 2.61, O 2.66, Al 2.80", "guest_moves_Å": 3.9, "film's_largest_move_Å": 0.2, "lesser_sites_passed": 1}, {"top_eV": 3.14, "neighbours_at_the_top_Å": "O 2.06, O 2.11, O 2.37, Al 2.46, O 2.56", "next_site_eV": 1.97, "neighbours_there_Å": "O 2.34, O 2.38, O 2.64, O 2.70", "guest_moves_Å": 4.3, "film's_largest_move_Å": 1.3, "lesser_sites_passed": 2}, {"top_eV": 2.14, "neighbours_at_the_top_Å": "O 2.37, O 2.37, O 2.54, O 2.68", "next_site_eV": 0.65, "neighbours_there_Å": "O 2.35, O 2.40, O 2.59", "guest_moves_Å": 0.5, "film's_largest_move_Å": 1.2, "lesser_sites_passed": 1}, {"top_eV": 2.71, "neighbours_at_the_top_Å": "O 2.46, O 2.56, O 2.56, O 2.62, Al 2.72, Al 2.99", "next_site_eV": 1.91, "neighbours_there_Å": "O 2.43, O 2.49, O 2.57, O 2.70, Al 2.73", "guest_moves_Å": 0.7, "film's_largest_move_Å": 2.1}, {"top_eV": 2.96, "neighbours_at_the_top_Å": "O 2.08, O 2.29, O 2.48, O 2.53, Al 2.54, O 2.65, Al 2.70", "next_site_eV": 1.35, "neighbours_there_Å": "O 2.26, O 2.36, O 2.57", "guest_moves_Å": 4.6, "film's_largest_move_Å": 0.2}], "film's_bonds_changed_at_the_end": {"broken": {"Al–O": 3}, "made": {"Al–O": 4}}, "lasting_change_in_the_film_eV": 1.6}}, "cell 2": {"search": "5 paths that a learned potential proposed, 252 pulls and 9 bands met 78 sites and 26 converged saddles, in 8,132 force calls, of which the last 4,833 gained little or nothing.", "r²SCAN": {"lowest_site": {"film's_bonds_changed": {"broken": {"Al–O": 9}, "made": {"Al–O": 6}}, "neighbours_Å": "O 2.22, O 2.34, O 2.44, O 2.44, O 2.53, O 2.66", "guest's_Bader_charge_e": 0.6, "cell's_moment_μB": 0, "highest_filled_level": {"over_the_film's_valence_edge_eV": -0.01, "share_on_the_guest": 0.5}, "film's_strain_energy_eV": 0.15}, "highest_top": {"distance_from_the_lowest_site_Å": 3.7, "film's_bonds_changed_since_then": {"broken": {"Al–O": 3}, "made": {"Al–O": 5}}, "neighbours_Å": "O 2.11, O 2.20, O 2.21, O 2.37, Al 2.47", "guest's_Bader_charge_e": 0.46, "cell's_moment_μB": 0, "highest_filled_level": {"over_the_film's_valence_edge_eV": 0.39, "share_on_the_guest": 0.43}, "film's_strain_energy_eV": 1.8}, "hops": [{"neighbours_at_the_top_Å": "O 2.11, O 2.20, O 2.21, O 2.37, Al 2.47", "next_site_eV": 2.71, "neighbours_there_Å": "O 2.33, O 2.35, O 2.38, O 2.41, Al 2.48, O 2.49, O 2.50, O 2.51, O 2.54, Al 2.59, Al 2.66, Al 2.67, Al 2.69", "guest_moves_Å": 4.8, "film's_largest_move_Å": 0.6, "lesser_sites_passed": 1}, {"top_eV": 2.92, "top_is": "the highest point of a pull or a band, as no saddle converged", "neighbours_at_the_top_Å": "O 2.27, O 2.29, O 2.39, O 2.44, O 2.45, O 2.49, Al 2.53, Al 2.54, Al 2.58, O 2.62, O 2.64, Al 2.66, Al 2.74", "next_site_eV": 0.37, "neighbours_there_Å": "O 2.21, O 2.29, O 2.47, O 2.58, O 2.59, O 2.65, Al 2.85", "guest_moves_Å": 6.4, "film's_largest_move_Å": 0.7, "lesser_sites_passed": 1}], "film's_bonds_changed_at_the_end": {"broken": {"Al–O": 1}, "made": {"Al–O": 2}}, "lasting_change_in_the_film_eV": 0.0}}, "cell 3": {"search": "4 paths that a learned potential proposed, 565 pulls and 39 bands met 104 sites and 36 converged saddles, in 13,529 force calls, of which the last 3,894 gained little or nothing.", "r²SCAN": {"lowest_site": {"film's_bonds_changed": {"broken": {"Al–O": 2}, "made": {"Al–O": 2}}, "neighbours_Å": "O 2.22, O 2.35, O 2.45, O 2.56, O 2.64, O 2.67", "guest's_Bader_charge_e": 0.58, "cell's_moment_μB": 0, "highest_filled_level": {"over_the_film's_valence_edge_eV": 0.23, "share_on_the_guest": 0.42}, "film's_strain_energy_eV": 0.73}, "highest_top": {"distance_from_the_lowest_site_Å": 5.4, "film's_bonds_changed_since_then": {"broken": {"Al–O": 1}, "made": {"Al–O": 3}}, "neighbours_Å": "O 2.16, O 2.24, O 2.25, O 2.27, Al 2.48, Al 2.48, O 2.56", "guest's_Bader_charge_e": 0.47, "cell's_moment_μB": 0, "highest_filled_level": {"over_the_film's_valence_edge_eV": 0.09, "share_on_the_guest": 0.44}, "film's_strain_energy_eV": 2.06, "atoms_within_3.6_Å_of_the_guest_xyz": "O -0.90 0.62 1.86; O 1.50 -0.94 -1.37; O -1.10 -0.31 -1.95; O 1.40 1.72 -0.46; Al -1.42 -1.15 1.67; Al 0.48 2.08 1.25; O 0.70 -2.24 1.02; O -1.78 -2.21 0.19; Al 1.72 -2.44 -0.47; Al 0.42 -0.69 -2.94; Al -2.36 -1.53 -1.33; Al 2.56 0.54 -1.75; Al -2.31 1.00 -1.99; O 1.97 1.50 2.08; O -0.80 3.32 0.54"}, "hops": [{"top_eV": 2.09, "neighbours_at_the_top_Å": "O 2.24, O 2.31, O 2.33, O 2.40, Al 2.55, O 2.60, Al 2.87", "next_site_eV": 1.53, "neighbours_there_Å": "O 2.22, O 2.26, O 2.35, O 2.40, Al 2.52, O 2.54, Al 2.84", "guest_moves_Å": 2.5, "film's_largest_move_Å": 1.7, "lesser_sites_passed": 1}, {"top_eV": 2.1, "neighbours_at_the_top_Å": "O 2.17, O 2.17, O 2.40, O 2.43, Al 2.53, Al 2.67, O 2.71", "next_site_eV": 1.55, "neighbours_there_Å": "O 2.15, O 2.28, O 2.40, O 2.55, O 2.56, O 2.71", "guest_moves_Å": 3.7, "film's_largest_move_Å": 0.5, "lesser_sites_passed": 1}, {"top_eV": 2.41, "neighbours_at_the_top_Å": "O 2.10, O 2.28, O 2.29, Al 2.56, O 2.56", "next_site_eV": 2.19, "neighbours_there_Å": "O 2.10, O 2.14, O 2.27, O 2.44, Al 2.51", "guest_moves_Å": 1.8, "film's_largest_move_Å": 1.2, "lesser_sites_passed": 1}, {"top_eV": 2.42, "neighbours_at_the_top_Å": "O 2.16, O 2.24, O 2.25, O 2.27, Al 2.48, Al 2.48, O 2.56", "next_site_eV": 0.26, "neighbours_there_Å": "O 2.26, O 2.41, O 2.48, Al 2.69, O 2.70", "guest_moves_Å": 3.9, "film's_largest_move_Å": 0.6}, {"top_eV": 0.5, "neighbours_at_the_top_Å": "O 2.24, O 2.40, O 2.46, Al 2.71", "next_site_eV": 0.14, "neighbours_there_Å": "O 2.26, O 2.35, O 2.48, Al 2.72", "guest_moves_Å": 0.9, "film's_largest_move_Å": 1.5, "lesser_sites_passed": 3}, {"top_eV": 2.16, "neighbours_at_the_top_Å": "O 2.16, O 2.34, O 2.40, O 2.42, O 2.44, Al 2.47, O 2.53, Al 2.59, Al 2.64", "next_site_eV": 1.98, "neighbours_there_Å": "O 2.19, O 2.23, O 2.32, O 2.42, O 2.44, Al 2.63, Al 2.64", "guest_moves_Å": 4.2, "film's_largest_move_Å": 0.7}], "film's_bonds_changed_at_the_end": {"broken": {"Al–O": 3}, "made": {"Al–O": 4}}, "lasting_change_in_the_film_eV": -0.24}}}, "doubts": ["Some of these results are doubtful; see the notes after them."], "notes_on_the_results": {"doubts": ["In cell 1 the guest leaves the film damaged, so a lower way probably exists, which may be a collective one."]}, "run_times": ["further relaxations at one charge, in r²SCAN at the searches' cutoff, in our DFT code, 4 runs (111 atoms): 39 to 45 s each on one H100.", "a stretch of the search for hops, in r²SCAN at the searches' cutoff, in our DFT code, 14 runs (111 atoms): 250 to 1,162 s each on one H100.", "searches for saddles and their ends with a learned potential, and not DFT, 10 runs (111 atoms): 119 to 444 s each on one shared H100.", "saddles from proposed paths, in r²SCAN at the searches' cutoff, in our DFT code, 5 runs (111 atoms): 43 to 61 s each on one H100.", "single points in r²SCAN, with the search for lower states, in our DFT code, 16 runs (110 to 111 atoms): 29 to 326 s each on 8 vCPUs (AMD EPYC 9755).", "single points in r²SCAN, then r²SCAN+rVV10, then PBEsol, with the search for lower states, in our DFT code, 11 runs (111 atoms): 71 to 192 s each on 8 vCPUs (AMD EPYC 9755, Intel Xeon 6975P-C, Intel Xeon Platinum 8375C).", "single points in HSE06, then DD-PBE0, with the search for lower states, in our DFT code, 11 runs (111 atoms): 14 to 19 s each on one H100.", "relaxations of the film with the guest taken out, in r²SCAN at the searches' cutoff, in our DFT code, 5 runs (110 atoms): 81 to 187 s each on 4 vCPUs (AMD EPYC 9755).", "single point with r²SCAN, then the RPA, in our DFT code, 3 runs (111 atoms): 31 to 32 s each on one H100.", "bands that could complete a lower chain, in r²SCAN at the searches' cutoff, in our DFT code, 5 runs (111 atoms): 17 to 37 s each on one H100."]}